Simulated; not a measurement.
{"formula": "Li4RhGeO6", "space_group": "C2", "property": "magnetic ordering temperature, exchange couplings and magnons", "method": {"name": "r²SCAN fit to collinear orders' energies, with a classical Monte Carlo", "program": "The DFT code and UppASD 6.0.2", "known_error": "On insulators in our tests, it came within a quarter of the measured ordering temperature for 8 of 17, and was mostly too high."}, "notes": ["These values belong to the calculated collinear order, which may well not be the real one, and another order would have others.", "The couplings are from the energies of collinear orders, with the relaxed crystal held. 10 runs were made, in cells of up to 24 atoms. The k-meshes have 90 to 108 points.", "They are fitted to E = −Σ J e·e over pairs of unit vectors, so a positive J favours parallel spins. There are 5 couplings, out to 6.5 Å, which take in those of longer bonds. They have as many terms as there are energies, so nothing tests the fit.", "The magnons are from linear spin-wave theory without anisotropy.", "The Curie–Weiss temperature is much rougher than an ordering temperature, and can have the wrong sign where couplings compete.", "A coupling's neighbours are the number of such pairs that an atom of its first site has, on average.", "With the same couplings, quantum spins S would have mean-field and Curie–Weiss temperatures (S + 1)/S times as large as these classical ones.", "The remaining notes are on the crystal's structure and ground state.", "r²SCAN can choose the wrong magnetic order, or give one to a crystal that really has none."], "caution": "The crystal's structure or ground state is in some doubt; see the notes after the results.", "values": {"neel_temperature_K": 29, "mean_field_temperature_K": 46, "curie_weiss_temperature_K": 40, "model_keeps_the_order": true, "magnon_bandwidth_meV": 45, "fastest_magnon_speed_km_per_s": 3.9, "slowest_magnon_speed_km_per_s": 1.0, "mean_spins_with_what_they_induce_μB": {"Rh": 1.0}, "chief_couplings": [{"pair": "Rh–Rh", "distance_Å": 5.02, "neighbours": 4, "spins": "parallel", "J_meV": 2.68}, {"pair": "Rh–Rh", "distance_Å": 5.06, "neighbours": 2, "spins": "opposed", "J_meV": 0.13}, {"pair": "Rh–Rh", "distance_Å": 5.08, "neighbours": 2, "spins": "parallel", "J_meV": 0.22}, {"pair": "Rh–Rh", "distance_Å": 5.8, "neighbours": 2, "spins": "opposed", "J_meV": -0.5}, {"pair": "Rh–Rh", "distance_Å": 6.48, "neighbours": 4, "spins": "opposed", "J_meV": -0.02}]}, "structure": {"cell": {"a": 5.076, "b": 8.671, "c": 5.055, "beta": 110.15}, "sites": [["Li", "2a", 0, 0, 0], ["Li", "2a", 0, 0.3198, 0], ["Li", "2a", 0, 0.6478, 0], ["Li", "2b", 0, 0.1517, 0.5], ["Rh", "2b", 0, 0.485, 0.5], ["Ge", "2b", 0, 0.8233, 0.5], ["O", "4c", 0.2224, 0.6622, 0.7273], ["O", "4c", 0.2364, 0.8315, 0.2748], ["O", "4c", 0.2415, 0.9744, 0.7302]], "relaxed_in": "r²SCAN", "starting_structure": "a calculated one from the Open Quantum Materials Database"}, "ground_state": {"method": "r²SCAN", "program": "dft", "energy_above_hull_meV_per_atom": 2, "magnetic_order": "antiferromagnetic", "kind_of_order_is_decided_in_this_method": false}, "notes_on_the_results": {"notes": ["All of one atom's couplings add up to: Rh +12.0 meV. In such a sum each counts as positive where it favours this order. In the model, parallel spins lie 0.80 meV per spin above this order, with the structure held.", "In the model this order is stable against every small turn, so no spiral, canting or other order lies lower.", "The remaining notes are on the crystal's structure and ground state.", "The magnetic order is undecided, since the lowest states are too close to rank with confidence.", "The gap depends on the order: in r²SCAN and on the same k-points, another state, with a net moment of 1.0 μB per formula unit, has no gap.", "Without a U, the gap in r²SCAN of a compound with moments on an open d shell can be several times too narrow.", "The ground state leaves out spin–orbit coupling, which is strong on Rh, and can change or remove the moments, and with them the order and any gap."]}, "run_times": {"this_property": ["r²SCAN single point, 10 runs (24 atoms, spin-polarised): from 10 s (90 k-points) to 25 s (96 k-points) on 16 vCPUs, summing to 3.1 min.", "UppASD, classical Heisenberg Monte Carlo temperature scan with the model's ground state and spin waves (2 spins and 14 couplings per cell, supercells of some thousands of spins): 22 s on 16 vCPUs (AMD EPYC).", "Together these used 56 vCPU-minutes."]}}